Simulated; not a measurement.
{"formula": "Sr4Au2Bi5", "space_group": "P2/m", "property": "relaxed structure and formation energy", "method": {"name": "r²SCAN+rVV10", "program": "our DFT code"}, "notes": ["The values with spin–orbit coupling rest on a further run, with no atom moved. All the others leave it out. In our tests on six compounds, our DFT code and VASP differed by 0.01 eV per atom on average in the coupling's effect on the formation energy.", "The hull is built from a list of measured and predicted phases of these elements, in the same method. Most of those were relaxed by a learned potential and then loosely by DFT, which in a few left the potential's cell as it was.", "In our tests the cohesive energies of 22 transition metals missed by 0.4 eV per atom on average, and a compound carries its elements' errors in proportion.", "Without spin–orbit coupling, which lowers free atoms of Tl, Pb, Bi and Po, the cohesive energy is too high.", "The states at the Fermi level are averaged over about 0.1 eV.", "A label such as Sr1 counts that element's sites, in the structure's order.", "The formation energy is relative to fcc Sr (ferromagnetic in r²SCAN+rVV10, unlike the real metal; the moments lower that metal by about 8 meV per Sr atom), fcc Au and rhombohedral Bi.", "Our list of phases has no other structure of this formula, so none was compared."], "structure": {"cell": {"a": 8.436, "b": 3.894, "c": 10.41, "beta": 89.62}, "sites": [["Sr", "2m", 0.2436, 0, 0.5763], ["Sr", "2m", 0.3228, 0, 0.122], ["Au", "2n", 0.4282, 0.5, 0.38], ["Bi", "1b", 0, 0.5, 0], ["Bi", "2n", 0.0873, 0.5, 0.3157], ["Bi", "2n", 0.3361, 0.5, 0.8377]], "relaxed_in": "r²SCAN+rVV10", "before_relaxation": {"source": "a calculated one from the Alexandria database", "space_group": "P2/m", "cell": {"a": 8.438, "b": 3.991, "c": 10.566, "beta": 92.64}, "sites": [["Sr", "2m", 0.2549, 0, 0.5677], ["Sr", "2m", 0.3164, 0, 0.1283], ["Au", "2n", 0.4278, 0.5, 0.3732], ["Bi", "1b", 0, 0.5, 0], ["Bi", "2n", 0.0648, 0.5, 0.3153], ["Bi", "2n", 0.3304, 0.5, 0.8395]]}}, "values": {"formation_energy_eV_per_atom": -0.713, "energy_above_hull_meV_per_atom": 128, "cohesive_energy_eV_per_atom": 3.27, "band_gap_eV": 0.0, "states_at_fermi_level_per_eV_per_atom": 0.4, "unenhanced_sommerfeld_coefficient_mJ_per_K2_per_mol_of_atoms": 0.94, "density_g_per_cm3": 8.69, "volume_Å3_per_atom": 31.09, "magnetic_order": "none", "formation_energy_with_spin_orbit_eV_per_atom": -0.727, "band_gap_with_spin_orbit_eV": 0.0, "states_at_fermi_level_with_spin_orbit_per_eV_per_atom": 0.38, "dimensions_of_bonding": 3, "is_polar": false, "nearest_neighbours_Å": {"Au–Au": 2.78, "Au–Bi": 2.96, "Sr–Au": 3.22, "Bi–Bi": 3.29, "Sr–Bi": 3.43}, "neighbours": {"Sr1": "4 Au (2 at 3.22 and 2 at 3.42 Å), 6 Bi (2 at 3.44, 2 at 3.58 and 2 at 3.60 Å) and 2 Sr at 3.89 Å", "Sr2": "8 Bi at 3.43 to 3.59 Å, 2 Au at 3.44 Å and 3 Sr (2 at 3.89 and 1 at 3.91 Å)", "Au": "1 Au at 2.78 Å, 2 Bi at 2.96 and 3.00 Å and 6 Sr (2 at 3.22, 2 at 3.42 and 2 at 3.44 Å)", "Bi1": "4 Bi (2 at 3.29 and 2 at 3.37 Å) and 4 Sr at 3.59 Å", "Bi2": "1 Au at 2.96 Å, 1 Bi at 3.37 Å and 6 Sr (2 at 3.43, 2 at 3.58 and 2 at 3.60 Å)", "Bi3": "1 Au at 3.00 Å, 1 Bi at 3.29 Å and 6 Sr (2 at 3.44, 2 at 3.50 and 2 at 3.54 Å)"}, "lowest_mixture_of_other_formulas": [{"formula": "SrAuBi", "space_group": "P6_3/mmc", "share_of_atoms": 0.545, "formation_energy_eV_per_atom": -0.83}, {"formula": "Sr2Bi3", "space_group": "Pnna", "share_of_atoms": 0.455, "formation_energy_eV_per_atom": -0.855, "structure_is_from": "the Materials Project"}], "energy_above_that_mixture_meV_per_atom": 128}, "notes_on_the_results": {"notes": ["DFT reaches this structure both by itself and after a learned potential has taken the relaxation's first steps. No distortion of lower symmetry was looked for, except any that an order of spins or orbitals brings, so the crystal may be unstable against one.", "No moments survive from a start with parallel spins."], "on_the_method": {"known_error": "On compounds with a large volume per atom in our tests, it missed measured formation enthalpies by 0.06 eV per atom and volumes by 1.7% on average. Its competing phases and elements may have used any of our builds. Put on one zero, their energies agreed within 0.13 meV per atom in nine of ten, but about one magnetic run in fifty ended in another state."}}, "run_times": {"relaxation_and_ground_state": ["The learned potential PET-MAD, first guess at the structure, which DFT may not use (11 atoms): 17 s on 4 vCPUs (Intel Xeon).", "Our DFT code, r²SCAN+rVV10 single point, 2 runs (11 atoms, 30 k-points, spin-polarised): 12 s each on 4 vCPUs (AMD EPYC).", "Our DFT code, r²SCAN+rVV10 single point, 3 runs (11 atoms): from 8 s (108 k-points, light settings) to 11 s (108 k-points, spin-polarised, light settings) on 16 vCPUs (Intel Xeon), summing to 30 s.", "Our DFT code, r²SCAN+rVV10 relaxation, 3 runs (11 atoms): from 9 s (40 k-points, 7 steps) to 48 s (264 k-points, 5 steps) on 16 vCPUs (Intel Xeon), summing to 71 s.", "Our DFT code, r²SCAN+rVV10 single point with band energies (11 atoms, 120 k-points, bands at 200 k-points): 25 s on 16 vCPUs (Intel Xeon).", "Our DFT code, r²SCAN+rVV10 single point with density of states (11 atoms, 72 k-points, 576-point k-mesh for the density of states): 17 s on 16 vCPUs (Intel Xeon).", "Our DFT code, r²SCAN+rVV10+SOC single point with density of states (11 atoms, 72 k-points, 576-point k-mesh for the density of states): 56 s on 16 vCPUs (Intel Xeon).", "Together these used 56 vCPU-minutes."]}}